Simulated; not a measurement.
{"property": "XPS core-level shifts at a defect", "host": "4H-SiC", "formula": "SiC", "space_group": "P6_3mc", "defect": "F on a site of C", "symbol": "F_C(-1)", "charge": -1, "series": ["Core-level shifts of F in 4H-SiC", "Core-level shifts of the host's atoms around a guest on a site of C in 4H-SiC"], "method": "Every value is calculated by DFT, and not measured, in the plane-wave PAW program VASP 6.6.1. The cell has 160 sites, on a lattice from r²SCAN in our DFT code, with one mean-value k-point, a cutoff of 410 eV and the PAW files C, F and Si_GW. The start is the lowest state of this charge in an earlier search of many sites, shapes and spins, in r²SCAN and HSE06. Its relaxation is in the meta-GGA r²SCAN, as a closed shell. That state's bonds, charges and core levels are used to choose at most three atoms, within 5.5 Å of the defect. On that structure, r²SCAN, the screened hybrid HSE06 and the GGA PBEsol give each one's binding energy as the difference of two total energies (ΔSCF), without and with a whole core hole. Its electron leaves the cell, the valence electrons relax, and the atoms and the other core electrons are held. The hole has no spin, and there is no spin–orbit coupling. Such an energy holds a constant of the PAW file, so only its shift is given, from a reference in the same supercell. Our own code aligns each cell with the perfect one by its far atoms' core levels, and takes out the potential of a charged defect's images, as Kumagai and Oba's point charges (Phys. Rev. B 89, 195205) in the crystal's calculated static permittivity. Bader charges are from critic2, with the smooth valence density summed in the whole density's basins, so they can differ from all-electron ones. The warm-ups start from neutral atoms' density, which in a charged cell draws a harmless warning from VASP's mixer (BRMIX).", "definitions": "A positive shift is to a higher binding energy. It's that between two peaks of one sample, with one Fermi level, in the limit of few defects. A defect that moves the Fermi level also moves all the peaks together, which isn't counted. A charged defect's own potential is counted, with no screening by free carriers or by a nearby defect of the other sign. The initial-state part is from the Kohn–Sham core level in the ground state, and the screening part is the rest, which is negative where the electrons screen the hole better than at the reference. The final state is the one that an SCF with a closed shell reached, and there are no satellites, widths or intensities. Few atoms lie beside a dilute defect, so a shift doesn't show that its peak could be seen. A small v is a vacancy.", "lab_check": "This method missed its lab check, whose mark was a mean miss of 25%. On 36 shifts of a host's atom with one or two known bonds changed, r²SCAN's mean miss was 0.63 eV, or 56% of the measured shifts' mean size (59% in HSE06 and 52% in PBEsol). Of the 34 that were measured at 0.3 eV or more, it gave 33 the right sign and 1 almost no shift, but it gave the smaller shift of Si–H in silicon the wrong sign. All are lines of O, C, Si, Ge or As, so no metal's line was checked, and none was measured at a lone defect in a bulk crystal. They are of the same bond at a surface, at an interface or in a film, where its strain, screening and charge differ. Our shift was too large in 13 of the 14 where our defect was charged (mostly O–H), and too small in 15 of the 22 where it was neutral. On 6 shifts between two forms of a guest, mostly in heavily doped or implanted samples, r²SCAN's mean miss was 2.55 eV (89%), with every sign right. Most of that miss is from two shifts in SiO₂ between forms of opposite charge, which it made about 2.5 times too large.", "known_error": "In our tests in r²SCAN, a cell about twice as large moved 35 shifts at 16 charged defects by a mean 0.02 eV (1.5% of their mean size) and at most 0.08, and 12 shifts at 6 neutral ones by a mean 0.04 eV (6%) and at most 0.15, at a deep defect in silicon. A cutoff of 600 eV with harder PAW files for the light elements moved 20 shifts by a mean 0.01 eV (0.7%). Like atoms' core levels in the perfect cells differ by up to 0.04 eV, and mostly by under 0.01, so a shift of under 0.1 eV means little. Searching 61 defects again, with three times the random moves, found a lower state at 7 of their 183 stable charges (4%).", "notes": ["In our tests on a few gas molecules, the frozen core of this PAW file for Si made Si 2p shifts about 10% larger than all-electron ΔSCF's in PySCF with bonds to F or Cl, and about 20% with bonds to O."], "lines": [{"line": "F 1s", "atom": "F1", "which": "the defect's own F", "neighbours_in_r²SCAN": "1 Si at 1.63 Å", "Bader_charge_in_r²SCAN_e": -0.94, "against": "the line of F_C(+1) in the same crystal", "shift_eV": {"r²SCAN": -1.88, "HSE06": -1.89, "PBEsol": -1.78}, "agreement_between_methods": "The three methods agree on the sign. They span 0.11 eV, or 6% of their mean size.", "parts_in_r²SCAN_eV": {"initial_state": -1.93, "screening": 0.05}, "alignment_and_images_included_in_r²SCAN_eV": -0.63, "reference_sites_in_r²SCAN": [{"neighbours": "2 Si at 1.79 to 1.80 Å", "Bader_charge_e": -0.99}]}, {"line": "Si 2p", "atom": "Si5", "which": "the Si whose bonds the defect changes most, or one of several such, which is on or near a site of its own, 2.5 Å from the nearest part of the defect", "neighbours_in_r²SCAN": "3 C at 1.85 Å and 3 Si at 2.50 to 2.52 Å", "Bader_charge_in_r²SCAN_e": 1.93, "against": "the line of Si on the same kind of site in the perfect crystal", "shift_eV": {"r²SCAN": -1.52, "HSE06": -1.59, "PBEsol": -1.35}, "shift_from_the_mean_line_of_all_its_sites_eV": {"r²SCAN": -1.51, "HSE06": -1.57, "PBEsol": -1.32}, "agreement_between_methods": "The three methods agree on the sign. They span 0.24 eV, or 16% of their mean size.", "parts_in_r²SCAN_eV": {"initial_state": -1.06, "screening": -0.46}, "alignment_and_images_included_in_r²SCAN_eV": -0.29, "reference_sites_in_r²SCAN": [{"share": 0.5, "neighbours": "4 C at 1.88 to 1.89 Å", "Bader_charge_e": 2.74, "shift_from_the_mean_eV": -0.02}, {"is_this_atom's": true, "share": 0.5, "neighbours": "4 C at 1.89 to 1.90 Å", "Bader_charge_e": 2.73, "shift_from_the_mean_eV": 0.02}]}, {"line": "C 1s", "atom": "C7", "which": "of the C at and around the defect, the one with the largest initial-state shift, which is on or near a site of its own, 2.6 Å from the nearest part of the defect", "neighbours_in_r²SCAN": "4 Si at 1.85 to 1.89 Å", "Bader_charge_in_r²SCAN_e": -2.79, "against": "the line of C on the same kind of site in the perfect crystal", "shift_eV": {"r²SCAN": -0.54, "HSE06": -0.56, "PBEsol": -0.48}, "shift_from_the_mean_line_of_all_its_sites_eV": {"r²SCAN": -0.51, "HSE06": -0.54, "PBEsol": -0.45}, "agreement_between_methods": "The three methods agree on the sign. They span 0.08 eV, or 15% of their mean size.", "parts_in_r²SCAN_eV": {"initial_state": -0.47, "screening": -0.07}, "alignment_and_images_included_in_r²SCAN_eV": -0.28, "reference_sites_in_r²SCAN": [{"share": 0.5, "neighbours": "4 Si at 1.88 to 1.90 Å", "Bader_charge_e": -2.73, "shift_from_the_mean_eV": -0.03}, {"is_this_atom's": true, "share": 0.5, "neighbours": "4 Si at 1.89 Å", "Bader_charge_e": -2.73, "shift_from_the_mean_eV": 0.03}]}], "structure_in_r²SCAN": {"shape": "One F lies 0.75 Å from a 4-fold site of C, with 1 Si at 1.63 Å. Of the host's other atoms, these have drawn together: Si–Si from 3.08 to 2.50 Å, Si–Si from 3.08 to 2.51 Å and Si–Si from 3.08 to 2.52 Å. The site of C that holds F is of kind 1 of 2, which has 4 Si at 1.88 to 1.90 Å in the perfect crystal.", "largest_force_eV_per_Å": 0.03, "triplet_above_the_closed_shell_at_this_structure_and_k_point_eV": 0.98, "nearest_and_most_shifted_atoms": {"columns": "atom, x, y and z (Å from the defect's middle), Bader charge (e), and initial-state shift (eV; C 1s, F 1s and Si 2p) from its own site in the perfect crystal, or for one of the defect's own atoms from its reference", "rows": ["F1 0.000 0.000 0.000 -0.94 -1.93", "Si2 -0.033 1.371 0.885 +2.85 +0.37", "Si3 1.332 -1.740 0.925 +2.07 -0.17", "Si4 -1.429 -1.755 0.926 +2.04 -0.26", "Si5 -0.046 -0.698 -2.360 +1.93 -1.06", "C6 1.532 2.057 0.235 -2.76 -0.31", "C7 -0.041 1.155 -2.323 -2.79 -0.47", "C8 -1.604 2.037 0.234 -2.75 -0.28", "C9 -0.043 1.075 2.719 -2.74 +0.10", "Si10 1.490 1.984 -1.671 +2.73 -0.30", "C11 2.902 -0.725 0.255 -2.66 +0.06", "Si12 -1.573 1.979 -1.672 +2.73 -0.30", "C13 -2.989 -0.738 0.254 -2.66 +0.05", "C14 1.541 -1.643 -2.292 -2.81 -0.38", "C15 -1.630 -1.650 -2.288 -2.82 -0.37", "Si16 3.006 1.065 0.860 +2.73 -0.17", "Si17 -0.044 1.016 -4.205 +2.70 -0.45", "Si18 1.433 -1.568 -4.189 +2.69 -0.38", "Si19 -1.518 -1.568 -4.186 +2.69 -0.38", "C20 1.526 0.196 -4.855 -2.75 -0.42", "C21 -1.615 0.197 -4.854 -2.75 -0.45", "C22 -0.045 -2.529 -4.857 -2.75 -0.45"]}, "references": {"F_C(+1)": "One F lies 0.86 Å from a 4-fold site of C, with 2 Si at 1.79 to 1.80 Å. The site of C that holds F is of kind 2 of 2, which has 4 Si at 1.89 Å in the perfect crystal."}, "primitive_cell_Å": ["3.0779 0.0000 0.0000", "-1.5390 2.6655 0.0000", "0.0000 0.0000 10.0772"], "supercell_matrix": [[0, 4, 0], [2, -1, -1], [-5, -2, 0]], "nearest_image_Å": 12.3}, "run_times": ["r²SCAN relaxation in VASP, with core levels and a triplet's single point, 2 runs (160 atoms): 413 to 634 s each on 16 vCPUs (AMD EPYC).", "r²SCAN relaxation of the perfect cell in VASP, with core levels and Bader charges (160 atoms): 369 s on 16 vCPUs (AMD EPYC).", "r²SCAN single point in VASP, and its Bader charges in critic2, 3 runs (160 atoms): 179 to 228 s each on 16 vCPUs (AMD EPYC).", "r²SCAN single points without a core hole and with each, in VASP, from a semilocal warm-up, 4 runs (160 atoms): 379 to 975 s each on 16 vCPUs (AMD EPYC).", "HSE06 single point without a core hole, in VASP, from a semilocal warm-up, 3 runs (160 atoms): 336 to 727 s each on 16 vCPUs (AMD EPYC, Intel Xeon).", "HSE06 single point with a core hole, in VASP, from a semilocal warm-up, 8 runs (160 atoms): 323 to 755 s each on 16 vCPUs (AMD EPYC, Intel Xeon).", "PBEsol single points without a core hole and with each, in VASP, from a semilocal warm-up, 4 runs (160 atoms): 191 to 594 s each on 16 vCPUs (AMD EPYC).", "PBEsol single point without a core hole, in VASP, from a semilocal warm-up (160 atoms): 72 s on 16 vCPUs (AMD EPYC)."]}